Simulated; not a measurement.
{"formula": "CsTl2InF6", "space_group": "R-3m", "property": "spin–orbit splittings at the band edges", "method": {"name": "r²SCAN with spin–orbit coupling", "program": "dft", "known_error": "In our tests on 11 semiconductors with no atom heavier than tellurium, r²SCAN's split-off energies were typically 5% under the measured ones (in Carrier and Wei, arXiv:cond-mat/0403409), while its gaps are usually too narrow, and its spin splittings have had only one test against measurement (Sakano et al., arXiv:1205.3005)."}, "notes": ["The bands, and so the gap, were made self-consistent with spin–orbit coupling, with no atom moved.", "The crystal has an inversion, which with time reversal keeps every level twofold, so no band's spins are split.", "Coordinates of k are in the reciprocal axes of the conventional cell.", "The remaining notes are on the crystal's structure and ground state.", "Without spin–orbit coupling, the gap in r²SCAN of a halide of Tl or Pb is typically about 10% too narrow.", "With spin–orbit coupling a gap in r²SCAN is usually too narrow, so it needn't be nearer the real one than the gap without."], "structure": {"cell": {"a": 6.25, "c": 20.644}, "sites": [["Cs", "3a", 0, 0, 0], ["Tl", "6c", 0, 0, 0.204], ["In", "3b", 0, 0, 0.5], ["F", "18h", 0.1626, 0.8374, 0.5542]], "relaxed_in": "r²SCAN", "starting_structure": "a calculated one from the Alexandria database"}, "values": {"r²SCAN_gap_without_the_coupling_eV": 4.95, "r²SCAN_gap_with_the_coupling_eV": 4.78, "valence_top_at": "near k = (0.28, 0.33, 1.15)", "conduction_bottom_at": "zone-boundary point k = (0, 0.5, 1)", "valence_spin_splitting_meV": 0, "valence_spin_splitting_coefficient_α_eV_Å": 0, "conduction_spin_splitting_meV": 0, "conduction_spin_splitting_coefficient_α_eV_Å": 0}, "ground_state": {"method": "r²SCAN", "program": "dft", "energy_above_hull_meV_per_atom": 14, "magnetic_order": "none"}, "notes_on_the_results": {"notes": ["Without the coupling, neither edge is a threefold level that lies clear of the other bands, so no split-off energy is given."]}, "run_times": {"this_property": ["r²SCAN+SOC single point with band energies (10 atoms, 50 k-points, with a search for the band edges over many further k-points): 19 s on 16 vCPUs (Intel Xeon)."]}}